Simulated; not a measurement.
{"formula": "C23H14N2", "space_group": "P2_1", "property": "effective masses", "method": {"name": "r²SCAN+rVV10 without spin–orbit coupling or phonons, as the bare bands' conductivity masses, averaged over each edge's carriers at 300 K", "program": "The DFT code and BoltzTraP2 26.3.1"}, "notes": ["A carrier's mass is the harmonic mean over directions.", "The distance to the next band is the least at one k-point, among the states within 0.1 eV of the edge.", "Values are capped at 50 mₑ. A heavier mass is only rough, and the interpolation's noise can make it far too light.", "Coordinates of k are in the reciprocal axes of the conventional cell."], "caution": "The crystal's structure or ground state is in some doubt; see the notes after the results.", "structure": {"cell": {"a": 12.999, "b": 3.752, "c": 15.272, "beta": 103.95}, "sites": [["C", "2a", 0.0009, 0, 0.3647], ["C", "2a", 0.0046, 0.9444, 0.2742], ["C", "2a", 0.0844, 0.9145, 0.4379], ["C", "2a", 0.0947, 0.794, 0.2573], ["C", "2a", 0.0994, 0.7057, 0.0898], ["C", "2a", 0.1388, 0.6866, 0.1829], ["C", "2a", 0.1625, 0.5881, 0.0343], ["C", "2a", 0.1757, 0.7589, 0.4217], ["C", "2a", 0.2426, 0.5432, 0.22], ["C", "2a", 0.2407, 0.9098, 0.7622], ["C", "2a", 0.2638, 0.4489, 0.0705], ["C", "2a", 0.2616, 0.5606, 0.3163], ["C", "2a", 0.277, 0.6215, 0.4678], ["C", "2a", 0.2787, 0.9239, 0.8542], ["C", "2a", 0.3043, 0.4249, 0.1628], ["C", "2a", 0.3013, 0.7518, 0.7071], ["C", "2a", 0.3192, 0.6109, 0.5644], ["C", "2a", 0.3284, 0.4998, 0.4014], ["C", "2a", 0.3787, 0.78, 0.8957], ["C", "2a", 0.4025, 0.606, 0.7493], ["C", "2a", 0.421, 0.4583, 0.601], ["C", "2a", 0.439, 0.6215, 0.844], ["C", "2a", 0.4614, 0.4537, 0.6921], ["H", "2a", 0.0212, 0.8136, 0.061], ["H", "2a", 0.0618, 0.5198, 0.7804], ["H", "2a", 0.0706, 0.6141, 0.6222], ["H", "2a", 0.0798, 0.9701, 0.5063], ["H", "2a", 0.1336, 0.607, 0.9616], ["H", "2a", 0.1649, 1.0257, 0.7292], ["H", "2a", 0.232, 0.0514, 0.8953], ["H", "2a", 0.3112, 0.3574, 0.0255], ["H", "2a", 0.3826, 0.3174, 0.1904], ["H", "2a", 0.4053, 0.3753, 0.4135], ["H", "2a", 0.4079, 0.7942, 0.9684], ["H", "2a", 0.4654, 0.3424, 0.5565], ["H", "2a", 0.4615, 0.8358, 0.279], ["H", "2a", 0.5152, 0.5023, 0.8753], ["N", "2a", 0.1722, 0.7111, 0.3321], ["N", "2a", 0.2611, 0.7495, 0.6166]], "relaxed_in": "r²SCAN+rVV10", "starting_structure": "a measured one from the Crystallography Open Database"}, "values": {"electron_mass_mₑ": 7.8, "electron_masses_by_direction_mₑ": {"along b": 4.6, "along c": 6.0, "normal to the bc plane": "over 50"}, "electron_density_of_states_mass_mₑ": 7.7, "effective_density_of_conduction_states_at_300_K_per_cm3": 5.4e+20, "conduction_bottom_at": "zone-boundary point k = (0, 0.5, 0.5)", "distance_to_the_next_conduction_band_eV": 0.0, "hole_mass_mₑ": 5.0, "hole_masses_by_direction_mₑ": {"along b": 1.7, "at 4° from the normal to the ab plane": "over 50", "at 4° from a": "over 50"}, "hole_density_of_states_mass_mₑ": 6.8, "effective_density_of_valence_states_at_300_K_per_cm3": 4.5e+20, "valence_top_at": "zone-boundary point k = (0.5, 0, 0)", "distance_to_the_next_valence_band_eV": 0.0}, "ground_state": {"method": "r²SCAN+rVV10", "program": "dft", "energy_above_hull_meV_per_atom": 184, "magnetic_order": "none"}, "notes_on_the_results": {"notes": ["Electrons, whose edge lies at the zone-boundary point k = (0, 0.5, 0.5): 4.63 mₑ along b, 6.00 along c and 720 normal to the bc plane, with a harmonic mean of 7.81. Their density-of-states mass, with all bands and valleys, is 7.72 mₑ. Two bands meet at the edge, to within 5 meV.", "Holes, whose edge lies at the zone-boundary point k = (0.5, 0, 0): 1.69 mₑ along b, 250 at 4° from the normal to the ab plane and 390 at 4° from a, with a harmonic mean of 5.01. Their density-of-states mass, with all bands and valleys, is 6.84 mₑ. At the edge's own wavevector, the next band lies 0.01 eV lower. Among the states within 0.1 eV of the edge, that vertical distance falls to zero.", "The remaining notes are on the crystal's structure and ground state.", "Its volume ends 6% smaller than in the measured structure from which it began. The calculation leaves out thermal and zero-point expansion.", "In our tests on crystals of molecules, so narrow a gap in r²SCAN+rVV10 was typically 25 to 40% narrower than HSE06's, which may itself be too narrow."], "on_the_method": {"known_error": "We have no test on crystals of molecules or on bands as narrow as its electrons' and holes', whose masses depend strongly on the functional, and whose real carriers often hop as small polarons."}}, "run_times": {"this_property": ["r²SCAN+rVV10 single point with band energies, 5 runs (78 atoms, 18 k-points): from 9 s (bands at 2 k-points) to 3.0 min (bands at 320 k-points) on 16 vCPUs, summing to 7.0 min.", "BoltzTraP2, band interpolation and Boltzmann transport (78 atoms, 6 bands, 124 irreducible k-points): 3 s on 4 vCPUs (Intel Xeon).", "Together these used 1.9 vCPU-hours."]}}